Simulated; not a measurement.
{"material": "amorphous Ta₀.₇Pr₀.₃O₂.₂ on GaN", "family": "amorphous insulators on GaN and silicon carbide", "design": {"channel": "GaN", "host": "Ta", "guest": "Pr", "share": 0.3, "nitrogen": 0}, "what": "one periodic stack of amorphous Ta₀.₇Pr₀.₃O₂.₂ and GaN(0001), with two interfaces", "formula": "Ga120Pr9Ta21H18N120O75", "method": "Quenched from the melt with the learned potential PET-MAD, and partly relaxed in r²SCAN (our DFT code) with the channel's inner planes held. The barriers use this stack's line-up, HSE06 edges for the channel, and dielectric-dependent PBE0 edges for the vibrating glass. The channel is two mirrored halves, whose backs are capped with hydrogen and face each other across a gap.", "check_against_measurements": {"summary": "Barriers for holes were compared with 18 photoemission values from three groups, mostly of simple oxides on GaN. A change of insulator within one group's values was 0.63 eV off, against 1.03 eV for predicting no change, but among the metal oxides alone it was hardly better than predicting no change. Barriers for electrons failed the same check (1.6 eV off, no better than no change), and oxynitrides, the interface's own dipole and the other properties are unchecked.", "properties": {"barrier for holes": {"bar": "missed, with an error in a change of 0.63 eV, where 0.5 was allowed and predicting no change gives 1.03", "least_change_taken_as_resolved": "0.65 eV"}}, "failed": {"barrier for electrons": "an error in a change of 1.63 eV, against a bar of 0.50 and 1.60 for predicting no change"}}, "known_limit": "Against 12 measured cases on GaN and SiC, ten of this method's conduction edges were within about 0.8 eV, as often high as low. MgO's was about 3 eV too low, and that of an oxide of Al and Ti 1.5 eV too high. So a change in the barrier for electrons between insulators was no better than predicting none. Where our DFT code holds a lanthanide's 4f shell in the core, it uses pslibrary's PAW files with an added f projector. That projector was set by agreement with VASP, so a repeat in VASP isn't wholly independent.", "caveats": ["The learned potential treated Pr as La. DFT has Pr with its 4f shell in the core, so the edges leave out any 4f levels.", "By our own rule, a cell is partly crystallised if its cations' strongest Bragg peak is over half a perfect crystal's. Glassy ones have 0.15 to 0.4 of it, and some lie between.", "The hybrid's gaps of these glasses can miss those of real films by about 2 eV either way. Silica's is 9.9 eV against a measured 8.9 (Afanas'ev and Stesmans, 2000), and MgO's barriers on GaN are 2.3 eV for holes and 0.1 for electrons, against a measured 1.2 and 2.8 (Supardan and colleagues, 2019)."], "against_photoemission": "This very pair wasn't compared. In the check's Ta₂O₅ on GaN, the insulator's conduction edge over the channel's valence edge is 0.78 eV above one group's measured value, and the barrier for holes is 0.44 eV above one group's measured value. This design may miss by another amount.", "quench_ps": 13.8, "partly_crystallised": false, "strongest_bragg_peak_of_the_cations": 0.237, "barriers_ev": {"electrons": 1.342, "holes": 1.152}, "r2scan_gap_at_one_k_point_ev": 2.247, "largest_force_left_ev_angstrom": 0.103, "structure_from_learned_potential": {"lattice_angstrom": [[9.567, 5.524, 0.0], [-9.567, 5.524, 0.0], [0.0, 0.0, 45.898]], "sites_fractional": [["Ga", 0.0032, 0.5038, 0.613], ["Ga", 0.1698, 0.8368, 0.6092], ["Ga", 0.0004, 0.9978, 0.6085], ["Ga", 0.1712, 0.3319, 0.6141], ["Ga", 0.3335, 0.6653, 0.6107], ["Ga", 0.3375, 0.1724, 0.6116], ["Ga", 0.5166, 0.5066, 0.6148], ["Ga", 0.6688, 0.8475, 0.6127], ["Ga", 0.4909, 0.9949, 0.6082], ["Ga", 0.6711, 0.3277, 0.6128], ["Ga", 0.8356, 0.6675, 0.6107], ["Ga", 0.8497, 0.1716, 0.6079], ["N", 0.1678, 0.6672, 0.5968], ["N", 0.3313, 0.0049, 0.5957], ["N", 0.1675, 0.1682, 0.5974], ["N", 0.3405, 0.4976, 0.6005], ["N", 0.4966, 0.8304, 0.5965], ["N", 0.5102, 0.3391, 0.5983], ["N", 0.6715, 0.6779, 0.5987], ["N", 0.8369, 0.0009, 0.5953], ["N", 0.6718, 0.1611, 0.5973], ["N", 0.835, 0.4973, 0.5982], ["N", 0.0019, 0.8325, 0.5966], ["N", 0.0125, 0.3432, 0.5978], ["Ga", 0.1666, 0.6662, 0.5546], ["Ga", 0.3328, 0.0011, 0.5538], ["Ga", 0.1672, 0.1676, 0.5549], ["Ga", 0.3346, 0.4988, 0.5562], ["Ga", 0.4999, 0.8325, 0.5544], ["Ga", 0.502, 0.3349, 0.5556], ["Ga", 0.6666, 0.6682, 0.5557], ["Ga", 0.8328, 0.9992, 0.5537], ["Ga", 0.6674, 0.1664, 0.5547], ["Ga", 0.8335, 0.4989, 0.5553], ["Ga", 1.0, 0.8329, 0.5542], ["Ga", 0.0029, 0.3359, 0.5548], ["N", 0.0, 0.5, 0.5408], ["N", 0.1667, 0.8333, 0.5408], ["N", 0.0, 0.0, 0.5408], ["N", 0.1667, 0.3333, 0.5408], ["N", 0.3333, 0.6667, 0.5408], ["N", 0.3333, 0.1667, 0.5408], ["N", 0.5, 0.5, 0.5408], ["N", 0.6667, 0.8333, 0.5408], ["N", 0.5, 0.0, 0.5408], ["N", 0.6667, 0.3333, 0.5408], ["N", 0.8333, 0.6667, 0.5408], ["N", 0.8333, 0.1667, 0.5408], ["Ga", 0.0, 0.5, 0.4981], ["Ga", 0.1667, 0.8333, 0.4981], ["Ga", 0.0, 0.0, 0.4981], ["Ga", 0.1667, 0.3333, 0.4981], ["Ga", 0.3333, 0.6667, 0.4981], ["Ga", 0.3333, 0.1667, 0.4981], ["Ga", 0.5, 0.5, 0.4981], ["Ga", 0.6667, 0.8333, 0.4981], ["Ga", 0.5, 0.0, 0.4981], ["Ga", 0.6667, 0.3333, 0.4981], ["Ga", 0.8333, 0.6667, 0.4981], ["Ga", 0.8333, 0.1667, 0.4981], ["N", 0.1667, 0.6667, 0.4842], ["N", 0.3333, 1.0, 0.4842], ["N", 0.1667, 0.1667, 0.4842], ["N", 0.3333, 0.5, 0.4842], ["N", 0.5, 0.8333, 0.4842], ["N", 0.5, 0.3333, 0.4842], ["N", 0.6667, 0.6667, 0.4842], ["N", 0.8333, 1.0, 0.4842], ["N", 0.6667, 0.1667, 0.4842], ["N", 0.8333, 0.5, 0.4842], ["N", 0.0, 0.8333, 0.4842], ["N", 1.0, 0.3333, 0.4842], ["Ga", 0.1667, 0.6667, 0.4415], ["Ga", 0.3333, 1.0, 0.4415], ["Ga", 0.1667, 0.1667, 0.4415], ["Ga", 0.3333, 0.5, 0.4415], ["Ga", 0.5, 0.8333, 0.4415], ["Ga", 0.5, 0.3333, 0.4415], ["Ga", 0.6667, 0.6667, 0.4415], ["Ga", 0.8333, 1.0, 0.4415], ["Ga", 0.6667, 0.1667, 0.4415], ["Ga", 0.8333, 0.5, 0.4415], ["Ga", 0.0, 0.8333, 0.4415], ["Ga", 1.0, 0.3333, 0.4415], ["N", 0.0, 0.5, 0.4276], ["N", 0.1667, 0.8333, 0.4276], ["N", 0.0, 0.0, 0.4276], ["N", 0.1667, 0.3333, 0.4276], ["N", 0.3333, 0.6667, 0.4276], ["N", 0.3333, 0.1667, 0.4276], ["N", 0.5, 0.5, 0.4276], ["N", 0.6667, 0.8333, 0.4276], ["N", 0.5, 0.0, 0.4276], ["N", 0.6667, 0.3333, 0.4276], ["N", 0.8333, 0.6667, 0.4276], ["N", 0.8333, 0.1667, 0.4276], ["Ga", 0.0, 0.5, 0.385], ["Ga", 0.1667, 0.8333, 0.385], ["Ga", 0.0, 0.0, 0.385], ["Ga", 0.1667, 0.3333, 0.385], ["Ga", 0.3333, 0.6667, 0.385], ["Ga", 0.3333, 0.1667, 0.385], ["Ga", 0.5, 0.5, 0.385], ["Ga", 0.6667, 0.8333, 0.385], ["Ga", 0.5, 0.0, 0.385], ["Ga", 0.6667, 0.3333, 0.385], ["Ga", 0.8333, 0.6667, 0.385], ["Ga", 0.8333, 0.1667, 0.385], ["N", 0.1667, 0.6667, 0.371], ["N", 0.3333, 1.0, 0.371], ["N", 0.1667, 0.1667, 0.371], ["N", 0.3333, 0.5, 0.371], ["N", 0.5, 0.8333, 0.371], ["N", 0.5, 0.3333, 0.371], ["N", 0.6667, 0.6667, 0.371], ["N", 0.8333, 1.0, 0.371], ["N", 0.6667, 0.1667, 0.371], ["N", 0.8333, 0.5, 0.371], ["N", 0.0, 0.8333, 0.371], ["N", 1.0, 0.3333, 0.371], ["H", 0.3333, 1.0, 0.3488], ["H", 0.1667, 0.1667, 0.3488], ["H", 0.3333, 0.5, 0.3488], ["H", 0.5, 0.8333, 0.3488], ["H", 0.6667, 0.6667, 0.3488], ["H", 0.6667, 0.1667, 0.3488], ["H", 0.8333, 0.5, 0.3488], ["H", 0.0, 0.8333, 0.3488], ["H", 1.0, 0.3333, 0.3488], ["Ga", 0.9976, 0.4934, 0.0028], ["Ga", 0.1664, 0.8284, 0.0014], ["Ga", 0.0007, 0.9967, 0.0007], ["Ga", 0.165, 0.3312, 0.0016], ["Ga", 0.3332, 0.6652, 0.0008], ["Ga", 0.331, 0.1636, 0.002], ["Ga", 0.5031, 0.4982, 0.9991], ["Ga", 0.6651, 0.8321, 0.0003], ["Ga", 0.4997, 0.9969, 0.9982], ["Ga", 0.6647, 0.3282, 0.9997], ["Ga", 0.8348, 0.6663, 0.0014], ["Ga", 0.8338, 0.1618, 0.0011], ["N", 0.1654, 0.662, 0.0148], ["N", 0.3329, 0.9959, 0.0138], ["N", 0.1652, 0.1642, 0.0144], ["N", 0.3351, 0.4989, 0.0135], ["N", 0.4981, 0.8324, 0.0142], ["N", 0.4998, 0.3303, 0.0144], ["N", 0.6676, 0.6667, 0.0138], ["N", 0.8337, 0.995, 0.0142], ["N", 0.666, 0.1623, 0.0134], ["N", 0.8302, 0.4957, 0.0137], ["N", 0.0017, 0.8312, 0.0151], ["N", 0.9983, 0.3286, 0.0157], ["Ga", 0.167, 0.6664, 0.0571], ["Ga", 0.3339, 0.9993, 0.0565], ["Ga", 0.1664, 0.1662, 0.0569], ["Ga", 0.3341, 0.5002, 0.0563], ["Ga", 0.4999, 0.8338, 0.0565], ["Ga", 0.5004, 0.3335, 0.0566], ["Ga", 0.6665, 0.6668, 0.0564], ["Ga", 0.8334, 0.9991, 0.0567], ["Ga", 0.6663, 0.1659, 0.0562], ["Ga", 0.8324, 0.4991, 0.0567], ["Ga", 0.0004, 0.8332, 0.0571], ["Ga", 0.9998, 0.3324, 0.0575], ["N", 0.0, 0.5, 0.0705], ["N", 0.1667, 0.8333, 0.0705], ["N", 0.0, 0.0, 0.0705], ["N", 0.1667, 0.3333, 0.0705], ["N", 0.3333, 0.6667, 0.0705], ["N", 0.3333, 0.1667, 0.0705], ["N", 0.5, 0.5, 0.0705], ["N", 0.6667, 0.8333, 0.0705], ["N", 0.5, 0.0, 0.0705], ["N", 0.6667, 0.3333, 0.0705], ["N", 0.8333, 0.6667, 0.0705], ["N", 0.8333, 0.1667, 0.0705], ["Ga", 0.0, 0.5, 0.1132], ["Ga", 0.1667, 0.8333, 0.1132], ["Ga", 0.0, 0.0, 0.1132], ["Ga", 0.1667, 0.3333, 0.1132], ["Ga", 0.3333, 0.6667, 0.1132], ["Ga", 0.3333, 0.1667, 0.1132], ["Ga", 0.5, 0.5, 0.1132], ["Ga", 0.6667, 0.8333, 0.1132], ["Ga", 0.5, 0.0, 0.1132], ["Ga", 0.6667, 0.3333, 0.1132], ["Ga", 0.8333, 0.6667, 0.1132], ["Ga", 0.8333, 0.1667, 0.1132], ["N", 0.1667, 0.6667, 0.1271], ["N", 0.3333, 1.0, 0.1271], ["N", 0.1667, 0.1667, 0.1271], ["N", 0.3333, 0.5, 0.1271], ["N", 0.5, 0.8333, 0.1271], ["N", 0.5, 0.3333, 0.1271], ["N", 0.6667, 0.6667, 0.1271], ["N", 0.8333, 1.0, 0.1271], ["N", 0.6667, 0.1667, 0.1271], ["N", 0.8333, 0.5, 0.1271], ["N", 0.0, 0.8333, 0.1271], ["N", 1.0, 0.3333, 0.1271], ["Ga", 0.1667, 0.6667, 0.1698], ["Ga", 0.3333, 1.0, 0.1698], ["Ga", 0.1667, 0.1667, 0.1698], ["Ga", 0.3333, 0.5, 0.1698], ["Ga", 0.5, 0.8333, 0.1698], ["Ga", 0.5, 0.3333, 0.1698], ["Ga", 0.6667, 0.6667, 0.1698], ["Ga", 0.8333, 1.0, 0.1698], ["Ga", 0.6667, 0.1667, 0.1698], ["Ga", 0.8333, 0.5, 0.1698], ["Ga", 0.0, 0.8333, 0.1698], ["Ga", 1.0, 0.3333, 0.1698], ["N", 0.0, 0.5, 0.1837], ["N", 0.1667, 0.8333, 0.1837], ["N", 0.0, 0.0, 0.1837], ["N", 0.1667, 0.3333, 0.1837], ["N", 0.3333, 0.6667, 0.1837], ["N", 0.3333, 0.1667, 0.1837], ["N", 0.5, 0.5, 0.1837], ["N", 0.6667, 0.8333, 0.1837], ["N", 0.5, 0.0, 0.1837], ["N", 0.6667, 0.3333, 0.1837], ["N", 0.8333, 0.6667, 0.1837], ["N", 0.8333, 0.1667, 0.1837], ["Ga", 0.0, 0.5, 0.2263], ["Ga", 0.1667, 0.8333, 0.2263], ["Ga", 0.0, 0.0, 0.2263], ["Ga", 0.1667, 0.3333, 0.2263], ["Ga", 0.3333, 0.6667, 0.2263], ["Ga", 0.3333, 0.1667, 0.2263], ["Ga", 0.5, 0.5, 0.2263], ["Ga", 0.6667, 0.8333, 0.2263], ["Ga", 0.5, 0.0, 0.2263], ["Ga", 0.6667, 0.3333, 0.2263], ["Ga", 0.8333, 0.6667, 0.2263], ["Ga", 0.8333, 0.1667, 0.2263], ["N", 0.1667, 0.6667, 0.2403], ["N", 0.3333, 1.0, 0.2403], ["N", 0.1667, 0.1667, 0.2403], ["N", 0.3333, 0.5, 0.2403], ["N", 0.5, 0.8333, 0.2403], ["N", 0.5, 0.3333, 0.2403], ["N", 0.6667, 0.6667, 0.2403], ["N", 0.8333, 1.0, 0.2403], ["N", 0.6667, 0.1667, 0.2403], ["N", 0.8333, 0.5, 0.2403], ["N", 0.0, 0.8333, 0.2403], ["N", 1.0, 0.3333, 0.2403], ["H", 0.3333, 1.0, 0.2625], ["H", 0.1667, 0.1667, 0.2625], ["H", 0.3333, 0.5, 0.2625], ["H", 0.5, 0.8333, 0.2625], ["H", 0.6667, 0.6667, 0.2625], ["H", 0.6667, 0.1667, 0.2625], ["H", 0.8333, 0.5, 0.2625], ["H", 0.0, 0.8333, 0.2625], ["H", 1.0, 0.3333, 0.2625], ["O", 0.5755, 0.9262, 0.8993], ["O", 0.5131, 0.3522, 0.7666], ["O", 0.4822, 0.0143, 0.6481], ["O", 0.7447, 0.4386, 0.8804], ["O", 0.5586, 0.5399, 0.655], ["O", 0.6987, 0.4817, 0.7078], ["O", 0.6475, 0.3093, 0.959], ["O", 0.0118, 0.9636, 0.7493], ["O", 0.3108, 0.7009, 0.7049], ["O", 0.687, 0.1555, 0.8541], ["O", 0.0055, 0.6457, 0.9159], ["Ta", 0.9747, 0.9378, 0.7893], ["O", 0.6032, 0.6562, 0.7059], ["O", 0.4922, 0.3158, 0.9155], ["O", 0.0296, 0.5329, 0.6539], ["Ta", 0.6048, 0.9371, 0.8578], ["Ta", 0.5656, 0.4947, 0.7396], ["O", 0.3961, 0.9195, 0.8526], ["Ta", 0.0089, 0.8307, 0.9384], ["O", 0.9865, 0.7845, 0.8017], ["O", 0.1539, 0.3255, 0.9616], ["Pr", 0.6983, 0.5247, 0.9252], ["O", 0.5123, 0.9522, 0.7389], ["O", 0.2451, 0.6052, 0.8279], ["Ta", 0.7413, 0.6359, 0.6845], ["Ta", 0.0913, 0.9061, 0.7185], ["O", 0.011, 0.4787, 0.9626], ["Ta", 0.3783, 0.5438, 0.8429], ["O", 0.5137, 0.7419, 0.8485], ["Pr", 0.7687, 0.5478, 0.8045], ["Ta", 0.1741, 0.6907, 0.671], ["O", 0.7867, 0.9856, 0.8596], ["Pr", 0.2928, 0.3275, 0.7816], ["O", 0.9825, 0.3977, 0.8565], ["O", 0.3417, 0.2038, 0.6499], ["Ta", 0.5, 0.8068, 0.9334], ["O", 0.3331, 0.1552, 0.9613], ["Ta", 0.0764, 0.4362, 0.813], ["Ta", 0.1365, 0.6201, 0.9363], ["O", 0.4126, 0.3658, 0.712], ["Ta", 0.4793, 0.1691, 0.9394], ["O", 0.8017, 0.9048, 0.7992], ["O", 0.8647, 0.1619, 0.962], ["Pr", 0.3401, 0.4081, 0.9256], ["O", 0.701, 0.3059, 0.8076], ["O", 0.4969, 0.6569, 0.9177], ["Ta", 0.7179, 0.0473, 0.7302], ["Pr", 0.4562, 0.2043, 0.6866], ["O", 0.6647, 0.9235, 0.6489], ["O", 0.1843, 0.8346, 0.6495], ["Ta", 0.8112, 0.3213, 0.875], ["O", 0.0193, 0.9492, 0.8534], ["O", 0.8648, 0.7756, 0.9076], ["O", 0.418, 0.0578, 0.9042], ["O", 0.326, 0.684, 0.9599], ["O", 0.4315, 0.5433, 0.7534], ["O", 0.7056, 0.6346, 0.7656], ["Ta", 0.2891, 0.8914, 0.8858], ["O", 0.8565, 0.6791, 0.9612], ["O", 0.9691, 0.9935, 0.6484], ["O", 0.1168, 0.1062, 0.8044], ["O", 0.9207, 0.2277, 0.8154], ["O", 0.1522, 0.3071, 0.6569], ["O", 0.9049, 0.786, 0.7029], ["O", 0.712, 0.8896, 0.7414], ["Ta", 0.3159, 0.8309, 0.7337], ["O", 0.8736, 0.1837, 0.649], ["O", 0.4919, 0.0052, 0.9573], ["O", 0.3248, 0.7468, 0.7693], ["O", 0.8389, 0.6557, 0.65], ["Pr", 0.38, 0.5279, 0.685], ["O", 0.7648, 0.1593, 0.7638], ["O", 0.0478, 0.1955, 0.9083], ["O", 0.1238, 0.7694, 0.8599], ["Pr", 0.201, 0.7842, 0.8063], ["Pr", 0.0269, 0.154, 0.8559], ["O", 0.138, 0.9179, 0.905], ["O", 0.4787, 0.5212, 0.8133], ["O", 0.1328, 0.4054, 0.7779], ["O", 0.0161, 0.9714, 0.9609], ["O", 0.3811, 0.4562, 0.8759], ["Ta", 0.9959, 0.283, 0.9355], ["O", 0.9982, 0.5471, 0.8034], ["O", 0.6429, 0.114, 0.6984], ["O", 0.109, 0.7353, 0.707], ["Ta", 0.9615, 0.7833, 0.8708], ["O", 0.882, 0.1136, 0.7047], ["O", 0.8439, 0.2868, 0.9127], ["Ta", 0.0139, 0.135, 0.6739], ["O", 0.5951, 0.9745, 0.8125], ["O", 0.116, 0.0744, 0.6983], ["Pr", 0.5661, 0.758, 0.7789], ["O", 0.6359, 0.8463, 0.9612], ["O", 0.2994, 0.9864, 0.711], ["Ta", 0.6719, 0.0975, 0.6593], ["O", 0.1768, 0.8618, 0.7555], ["O", 0.2044, 0.3627, 0.8307], ["O", 0.5198, 0.4966, 0.96], ["O", 0.3023, 0.7643, 0.9106], ["O", 0.8139, 0.6616, 0.8491], ["O", 0.1433, 0.475, 0.9168], ["Ta", 0.7341, 0.162, 0.8048], ["O", 0.6766, 0.2778, 0.6513], ["O", 0.143, 0.7936, 0.9606], ["O", 0.3159, 0.6607, 0.6511]]}, "structure_after_r2scan": {"lattice_angstrom": [[9.567, 5.524, 0.0], [-9.567, 5.524, 0.0], [0.0, 0.0, 45.898]], "sites_fractional": [["Ga", 0.0022, 0.5044, 0.6127], ["Ga", 0.1695, 0.8376, 0.6092], ["Ga", 0.9998, 0.9992, 0.6085], ["Ga", 0.1699, 0.3324, 0.6141], ["Ga", 0.3324, 0.6661, 0.6109], ["Ga", 0.3356, 0.1718, 0.6114], ["Ga", 0.514, 0.5079, 0.6149], ["Ga", 0.6682, 0.8483, 0.6128], ["Ga", 0.4914, 0.9965, 0.6084], ["Ga", 0.6697, 0.3281, 0.6129], ["Ga", 0.8338, 0.6677, 0.6111], ["Ga", 0.8475, 0.1727, 0.6074], ["N", 0.1671, 0.6681, 0.5967], ["N", 0.3313, 0.0049, 0.5956], ["N", 0.1662, 0.1692, 0.5972], ["N", 0.3387, 0.4984, 0.6002], ["N", 0.4962, 0.8313, 0.5967], ["N", 0.5089, 0.3399, 0.5985], ["N", 0.6706, 0.6786, 0.5986], ["N", 0.8359, 0.0019, 0.5952], ["N", 0.6707, 0.1627, 0.5969], ["N", 0.8339, 0.4982, 0.5983], ["N", 0.0009, 0.833, 0.5969], ["N", 0.0119, 0.3442, 0.5975], ["Ga", 0.1666, 0.6663, 0.5547], ["Ga", 0.3328, 0.0011, 0.5539], ["Ga", 0.167, 0.1678, 0.5549], ["Ga", 0.3343, 0.4989, 0.5562], ["Ga", 0.4998, 0.8326, 0.5546], ["Ga", 0.502, 0.3351, 0.5558], ["Ga", 0.6666, 0.6684, 0.5558], ["Ga", 0.8327, 0.9991, 0.5537], ["Ga", 0.6671, 0.1666, 0.5545], ["Ga", 0.8333, 0.4991, 0.5555], ["Ga", 0.9998, 0.8329, 0.5544], ["Ga", 0.0032, 0.3362, 0.5548], ["N", 0.0, 0.5, 0.5408], ["N", 0.1667, 0.8333, 0.5408], ["N", 0.0, 0.0, 0.5408], ["N", 0.1667, 0.3333, 0.5408], ["N", 0.3333, 0.6667, 0.5408], ["N", 0.3333, 0.1667, 0.5408], ["N", 0.5, 0.5, 0.5408], ["N", 0.6667, 0.8333, 0.5408], ["N", 0.5, 0.0, 0.5408], ["N", 0.6667, 0.3333, 0.5408], ["N", 0.8333, 0.6667, 0.5408], ["N", 0.8333, 0.1667, 0.5408], ["Ga", 0.0, 0.5, 0.4981], ["Ga", 0.1667, 0.8333, 0.4981], ["Ga", 0.0, 0.0, 0.4981], ["Ga", 0.1667, 0.3333, 0.4981], ["Ga", 0.3333, 0.6667, 0.4981], ["Ga", 0.3333, 0.1667, 0.4981], ["Ga", 0.5, 0.5, 0.4981], ["Ga", 0.6667, 0.8333, 0.4981], ["Ga", 0.5, 0.0, 0.4981], ["Ga", 0.6667, 0.3333, 0.4981], ["Ga", 0.8333, 0.6667, 0.4981], ["Ga", 0.8333, 0.1667, 0.4981], ["N", 0.1667, 0.6667, 0.4842], ["N", 0.3333, 1.0, 0.4842], ["N", 0.1667, 0.1667, 0.4842], ["N", 0.3333, 0.5, 0.4842], ["N", 0.5, 0.8333, 0.4842], ["N", 0.5, 0.3333, 0.4842], ["N", 0.6667, 0.6667, 0.4842], ["N", 0.8333, 1.0, 0.4842], ["N", 0.6667, 0.1667, 0.4842], ["N", 0.8333, 0.5, 0.4842], ["N", 0.0, 0.8333, 0.4842], ["N", 1.0, 0.3333, 0.4842], ["Ga", 0.1667, 0.6667, 0.4415], ["Ga", 0.3333, 1.0, 0.4415], ["Ga", 0.1667, 0.1667, 0.4415], ["Ga", 0.3333, 0.5, 0.4415], ["Ga", 0.5, 0.8333, 0.4415], ["Ga", 0.5, 0.3333, 0.4415], ["Ga", 0.6667, 0.6667, 0.4415], ["Ga", 0.8333, 1.0, 0.4415], ["Ga", 0.6667, 0.1667, 0.4415], ["Ga", 0.8333, 0.5, 0.4415], ["Ga", 0.0, 0.8333, 0.4415], ["Ga", 1.0, 0.3333, 0.4415], ["N", 0.0, 0.5, 0.4276], ["N", 0.1667, 0.8333, 0.4276], ["N", 0.0, 0.0, 0.4276], ["N", 0.1667, 0.3333, 0.4276], ["N", 0.3333, 0.6667, 0.4276], ["N", 0.3333, 0.1667, 0.4276], ["N", 0.5, 0.5, 0.4276], ["N", 0.6667, 0.8333, 0.4276], ["N", 0.5, 0.0, 0.4276], ["N", 0.6667, 0.3333, 0.4276], ["N", 0.8333, 0.6667, 0.4276], ["N", 0.8333, 0.1667, 0.4276], ["Ga", 0.0, 0.5, 0.385], ["Ga", 0.1667, 0.8333, 0.385], ["Ga", 0.0, 0.0, 0.385], ["Ga", 0.1667, 0.3333, 0.385], ["Ga", 0.3333, 0.6667, 0.385], ["Ga", 0.3333, 0.1667, 0.385], ["Ga", 0.5, 0.5, 0.385], ["Ga", 0.6667, 0.8333, 0.385], ["Ga", 0.5, 0.0, 0.385], ["Ga", 0.6667, 0.3333, 0.385], ["Ga", 0.8333, 0.6667, 0.385], ["Ga", 0.8333, 0.1667, 0.385], ["N", 0.1667, 0.6667, 0.371], ["N", 0.3333, 1.0, 0.371], ["N", 0.1667, 0.1667, 0.371], ["N", 0.3333, 0.5, 0.371], ["N", 0.5, 0.8333, 0.371], ["N", 0.5, 0.3333, 0.371], ["N", 0.6667, 0.6667, 0.371], ["N", 0.8333, 1.0, 0.371], ["N", 0.6667, 0.1667, 0.371], ["N", 0.8333, 0.5, 0.371], ["N", 0.0, 0.8333, 0.371], ["N", 1.0, 0.3333, 0.371], ["H", 0.3333, 1.0, 0.3488], ["H", 0.1667, 0.1667, 0.3488], ["H", 0.3333, 0.5, 0.3488], ["H", 0.5, 0.8333, 0.3488], ["H", 0.6667, 0.6667, 0.3488], ["H", 0.6667, 0.1667, 0.3488], ["H", 0.8333, 0.5, 0.3488], ["H", 0.0, 0.8333, 0.3488], ["H", 1.0, 0.3333, 0.3488], ["Ga", 0.9956, 0.4939, 0.0026], ["Ga", 0.1637, 0.8299, 0.0008], ["Ga", 0.998, 0.9977, 0.0002], ["Ga", 0.1639, 0.3328, 0.0006], ["Ga", 0.3307, 0.6675, 0.0006], ["Ga", 0.3292, 0.165, 0.0019], ["Ga", 0.5016, 0.5002, 0.9983], ["Ga", 0.6621, 0.8333, 0.9993], ["Ga", 0.4974, 0.9982, 0.9978], ["Ga", 0.6624, 0.3286, 0.9994], ["Ga", 0.8326, 0.6679, 0.0017], ["Ga", 0.833, 0.163, 0.0004], ["N", 0.1629, 0.6635, 0.0147], ["N", 0.3311, 0.9971, 0.0136], ["N", 0.163, 0.1654, 0.014], ["N", 0.3335, 0.5007, 0.013], ["N", 0.4963, 0.834, 0.014], ["N", 0.4984, 0.332, 0.0141], ["N", 0.6651, 0.6684, 0.0136], ["N", 0.8311, 0.9955, 0.0138], ["N", 0.665, 0.1632, 0.013], ["N", 0.8282, 0.4963, 0.0136], ["N", 0.0003, 0.8331, 0.015], ["N", 0.9977, 0.3295, 0.0154], ["Ga", 0.1667, 0.6667, 0.057], ["Ga", 0.3336, 0.9993, 0.0563], ["Ga", 0.1659, 0.1664, 0.0567], ["Ga", 0.3339, 0.5003, 0.056], ["Ga", 0.4997, 0.8341, 0.0563], ["Ga", 0.5003, 0.3339, 0.0564], ["Ga", 0.6659, 0.6672, 0.0562], ["Ga", 0.8329, 0.999, 0.0563], ["Ga", 0.6662, 0.1659, 0.0559], ["Ga", 0.832, 0.4992, 0.0566], ["Ga", 0.0003, 0.8337, 0.057], ["Ga", 0.9998, 0.3324, 0.0572], ["N", 0.0, 0.5, 0.0705], ["N", 0.1667, 0.8333, 0.0705], ["N", 0.0, 0.0, 0.0705], ["N", 0.1667, 0.3333, 0.0705], ["N", 0.3333, 0.6667, 0.0705], ["N", 0.3333, 0.1667, 0.0705], ["N", 0.5, 0.5, 0.0705], ["N", 0.6667, 0.8333, 0.0705], ["N", 0.5, 0.0, 0.0705], ["N", 0.6667, 0.3333, 0.0705], ["N", 0.8333, 0.6667, 0.0705], ["N", 0.8333, 0.1667, 0.0705], ["Ga", 0.0, 0.5, 0.1132], ["Ga", 0.1667, 0.8333, 0.1132], ["Ga", 0.0, 0.0, 0.1132], ["Ga", 0.1667, 0.3333, 0.1132], ["Ga", 0.3333, 0.6667, 0.1132], ["Ga", 0.3333, 0.1667, 0.1132], ["Ga", 0.5, 0.5, 0.1132], ["Ga", 0.6667, 0.8333, 0.1132], ["Ga", 0.5, 0.0, 0.1132], ["Ga", 0.6667, 0.3333, 0.1132], ["Ga", 0.8333, 0.6667, 0.1132], ["Ga", 0.8333, 0.1667, 0.1132], ["N", 0.1667, 0.6667, 0.1271], ["N", 0.3333, 1.0, 0.1271], ["N", 0.1667, 0.1667, 0.1271], ["N", 0.3333, 0.5, 0.1271], ["N", 0.5, 0.8333, 0.1271], ["N", 0.5, 0.3333, 0.1271], ["N", 0.6667, 0.6667, 0.1271], ["N", 0.8333, 1.0, 0.1271], ["N", 0.6667, 0.1667, 0.1271], ["N", 0.8333, 0.5, 0.1271], ["N", 0.0, 0.8333, 0.1271], ["N", 1.0, 0.3333, 0.1271], ["Ga", 0.1667, 0.6667, 0.1698], ["Ga", 0.3333, 1.0, 0.1698], ["Ga", 0.1667, 0.1667, 0.1698], ["Ga", 0.3333, 0.5, 0.1698], ["Ga", 0.5, 0.8333, 0.1698], ["Ga", 0.5, 0.3333, 0.1698], ["Ga", 0.6667, 0.6667, 0.1698], ["Ga", 0.8333, 1.0, 0.1698], ["Ga", 0.6667, 0.1667, 0.1698], ["Ga", 0.8333, 0.5, 0.1698], ["Ga", 0.0, 0.8333, 0.1698], ["Ga", 1.0, 0.3333, 0.1698], ["N", 0.0, 0.5, 0.1837], ["N", 0.1667, 0.8333, 0.1837], ["N", 0.0, 0.0, 0.1837], ["N", 0.1667, 0.3333, 0.1837], ["N", 0.3333, 0.6667, 0.1837], ["N", 0.3333, 0.1667, 0.1837], ["N", 0.5, 0.5, 0.1837], ["N", 0.6667, 0.8333, 0.1837], ["N", 0.5, 0.0, 0.1837], ["N", 0.6667, 0.3333, 0.1837], ["N", 0.8333, 0.6667, 0.1837], ["N", 0.8333, 0.1667, 0.1837], ["Ga", 0.0, 0.5, 0.2263], ["Ga", 0.1667, 0.8333, 0.2263], ["Ga", 0.0, 0.0, 0.2263], ["Ga", 0.1667, 0.3333, 0.2263], ["Ga", 0.3333, 0.6667, 0.2263], ["Ga", 0.3333, 0.1667, 0.2263], ["Ga", 0.5, 0.5, 0.2263], ["Ga", 0.6667, 0.8333, 0.2263], ["Ga", 0.5, 0.0, 0.2263], ["Ga", 0.6667, 0.3333, 0.2263], ["Ga", 0.8333, 0.6667, 0.2263], ["Ga", 0.8333, 0.1667, 0.2263], ["N", 0.1667, 0.6667, 0.2403], ["N", 0.3333, 1.0, 0.2403], ["N", 0.1667, 0.1667, 0.2403], ["N", 0.3333, 0.5, 0.2403], ["N", 0.5, 0.8333, 0.2403], ["N", 0.5, 0.3333, 0.2403], ["N", 0.6667, 0.6667, 0.2403], ["N", 0.8333, 1.0, 0.2403], ["N", 0.6667, 0.1667, 0.2403], ["N", 0.8333, 0.5, 0.2403], ["N", 0.0, 0.8333, 0.2403], ["N", 1.0, 0.3333, 0.2403], ["H", 0.3333, 1.0, 0.2625], ["H", 0.1667, 0.1667, 0.2625], ["H", 0.3333, 0.5, 0.2625], ["H", 0.5, 0.8333, 0.2625], ["H", 0.6667, 0.6667, 0.2625], ["H", 0.6667, 0.1667, 0.2625], ["H", 0.8333, 0.5, 0.2625], ["H", 0.0, 0.8333, 0.2625], ["H", 1.0, 0.3333, 0.2625], ["O", 0.5643, 0.935, 0.8992], ["O", 0.4979, 0.3513, 0.7673], ["O", 0.4846, 0.0152, 0.6481], ["O", 0.7536, 0.4548, 0.8808], ["O", 0.5493, 0.5427, 0.6548], ["O", 0.6935, 0.4847, 0.7084], ["O", 0.6424, 0.3095, 0.9586], ["O", 0.0079, 0.9687, 0.7507], ["O", 0.2986, 0.6926, 0.7055], ["O", 0.6672, 0.166, 0.8539], ["O", 0.9961, 0.6458, 0.9172], ["Ta", 0.9631, 0.9447, 0.7905], ["O", 0.5968, 0.6593, 0.7056], ["O", 0.4874, 0.3175, 0.915], ["O", 0.0246, 0.5327, 0.6535], ["Ta", 0.5902, 0.9484, 0.8574], ["Ta", 0.5519, 0.4886, 0.7391], ["O", 0.3751, 0.9239, 0.8519], ["Ta", 0.9977, 0.8303, 0.9378], ["O", 0.9768, 0.7912, 0.8016], ["O", 0.1564, 0.3324, 0.9605], ["Pr", 0.6999, 0.5195, 0.9267], ["O", 0.5037, 0.9402, 0.7381], ["O", 0.2297, 0.6105, 0.8286], ["Ta", 0.7355, 0.6392, 0.6851], ["Ta", 0.0849, 0.9096, 0.7196], ["O", 0.0062, 0.4787, 0.9625], ["Ta", 0.3673, 0.5559, 0.843], ["O", 0.5006, 0.7519, 0.8497], ["Pr", 0.7652, 0.5538, 0.8025], ["Ta", 0.169, 0.6885, 0.6711], ["O", 0.7744, 0.0057, 0.8583], ["Pr", 0.284, 0.3372, 0.7836], ["O", 0.9725, 0.3939, 0.8563], ["O", 0.3294, 0.1907, 0.6496], ["Ta", 0.4915, 0.8157, 0.9331], ["O", 0.3275, 0.1574, 0.9613], ["Ta", 0.064, 0.4391, 0.8123], ["Ta", 0.1316, 0.6239, 0.9366], ["O", 0.4103, 0.3617, 0.7101], ["Ta", 0.4702, 0.1697, 0.9389], ["O", 0.787, 0.9094, 0.7979], ["O", 0.8669, 0.1647, 0.9615], ["Pr", 0.3394, 0.4175, 0.9244], ["O", 0.6916, 0.3117, 0.8053], ["O", 0.4777, 0.6616, 0.9171], ["Ta", 0.7083, 0.0462, 0.7299], ["Pr", 0.4536, 0.2, 0.6861], ["O", 0.6661, 0.9256, 0.6491], ["O", 0.1837, 0.8334, 0.6494], ["Ta", 0.8034, 0.3243, 0.8751], ["O", 0.9895, 0.9467, 0.8528], ["O", 0.8466, 0.7646, 0.9075], ["O", 0.3953, 0.0552, 0.9045], ["O", 0.3188, 0.6925, 0.9602], ["O", 0.4156, 0.5395, 0.7498], ["O", 0.6906, 0.6342, 0.7645], ["Ta", 0.2675, 0.8903, 0.8852], ["O", 0.849, 0.68, 0.9617], ["O", 0.9688, 0.9981, 0.6482], ["O", 0.1058, 0.115, 0.8054], ["O", 0.9096, 0.2328, 0.8142], ["O", 0.151, 0.3108, 0.657], ["O", 0.9005, 0.788, 0.7037], ["O", 0.7111, 0.8921, 0.74], ["Ta", 0.3037, 0.8262, 0.7339], ["O", 0.872, 0.1874, 0.648], ["O", 0.4848, 0.0058, 0.957], ["O", 0.3166, 0.7474, 0.77], ["O", 0.8312, 0.6557, 0.6504], ["Pr", 0.3738, 0.5294, 0.6861], ["O", 0.7539, 0.1598, 0.7633], ["O", 0.0482, 0.2042, 0.9067], ["O", 0.101, 0.7691, 0.8593], ["Pr", 0.1893, 0.7864, 0.8066], ["Pr", 0.0175, 0.1629, 0.8548], ["O", 0.1182, 0.9192, 0.904], ["O", 0.4623, 0.5386, 0.8113], ["O", 0.1222, 0.4123, 0.7771], ["O", 0.0064, 0.9721, 0.9603], ["O", 0.3702, 0.4587, 0.8745], ["Ta", 0.995, 0.2875, 0.9347], ["O", 0.9875, 0.5527, 0.8028], ["O", 0.6291, 0.1138, 0.699], ["O", 0.1079, 0.7415, 0.7069], ["Ta", 0.9354, 0.7795, 0.8695], ["O", 0.8684, 0.1149, 0.7025], ["O", 0.839, 0.2874, 0.9126], ["Ta", 0.0102, 0.1384, 0.6738], ["O", 0.5795, 0.9792, 0.8122], ["O", 0.1072, 0.0763, 0.6992], ["Pr", 0.5547, 0.7592, 0.7763], ["O", 0.629, 0.8493, 0.9604], ["O", 0.2959, 0.9907, 0.7126], ["Ta", 0.6733, 0.0987, 0.6605], ["O", 0.1657, 0.8575, 0.7559], ["O", 0.1939, 0.3708, 0.8301], ["O", 0.5178, 0.5013, 0.9591], ["O", 0.2899, 0.7679, 0.91], ["O", 0.7894, 0.6628, 0.8468], ["O", 0.1394, 0.4801, 0.9165], ["Ta", 0.7216, 0.1657, 0.804], ["O", 0.6731, 0.2766, 0.6514], ["O", 0.1357, 0.7983, 0.9602], ["O", 0.3114, 0.6593, 0.6512]]}, "definitions": "The barrier for holes is the channel's valence edge less the insulator's, and that for electrons is the insulator's conduction edge less the channel's. By our own rule, the glass's valence edge passes over one filled level for every 20 anions, which in oxides usually puts it 0.2 to 0.7 eV under the highest, and with nitrogen can put it further. Its conduction edge passes over up to as many empty levels that are spread over fewer than ten atoms.", "run_times": ["r²SCAN and HSE06 on the channel's crystal in our DFT code (4 atoms): 11 s on 16 vCPUs (Intel Xeon).", "melt, quench and vibrations of the glass with PET-MAD, 6 runs (96 atoms): 1,158 to 1,336 s each on 4 vCPUs (Intel Xeon).", "r²SCAN relaxation of the glass in our DFT code, 6 runs (96 atoms): 269 to 815 s each on 16 vCPUs (Intel Xeon).", "levels of the glass in our DFT code, once with HSE06 and twice with dielectric-dependent PBE0, 6 runs (96 atoms): 263 to 403 s each on 16 vCPUs (Intel Xeon).", "melt and quench of the insulator on the channel with PET-MAD, 10 runs (273 atoms): 866 to 1,313 s each on 16 vCPUs (AMD EPYC, Intel Xeon).", "r²SCAN relaxation of the stack in our DFT code, 10 runs (363 atoms): 395 to 1,153 s each on 16 vCPUs (Intel Xeon)."]}